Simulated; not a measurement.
{"formula": "Sc3P", "space_group": "Pnma", "property": "phonon spectrum", "method": {"name": "harmonic phonons by finite displacements in r²SCAN", "program": "The DFT code for the forces and phonopy 4.13 for the interpolation, with our own scripts for the force constants and sums", "known_error": "In our tests on crystals that r²SCAN makes metals without moments, the entropy at 298 K was typically 2% from the measured one and at worst 13% too low (13 crystals), the highest optical frequency at Γ, without any longitudinal shift, typically 4% and at worst 14% (14), and the zone's boundary wasn't tested."}, "notes": ["The force constants are from frozen waves at 8 distinct wavevectors, on a superlattice that is at least 11 Å across.", "The electrons are smeared by 0.15 eV, which weakens any anomaly that comes from the Fermi surface.", "The sums over the modes are given whether or not the crystal survives to each temperature, and leave out anharmonicity, thermal expansion and the electrons' part.", "The k-points can move a metal's low modes far: in our tests a denser mesh raised one by half in one metal, and made a large imaginary one real in another.", "An instability that the Fermi surface causes between the calculated wavevectors could be missed, as could a weak one to a uniform strain.", "The Debye temperature is that of a Debye spectrum with the same mean frequency, and can lie far from the usual one, which rests on the sound waves.", "The dispersion's lines are in the reciprocal axes of the conventional cell, and run from Γ up to the wave that doubles the primitive cell. A point with * is interpolated, which is least sure for the lowest branches, and can make a real mode imaginary.", "Wavevectors q are in the reciprocal axes of the conventional cell."], "values": {"has_imaginary_modes": false, "highest_frequency_cm-1": 334, "optical_frequencies_at_gamma_cm-1": [99, 109, 111, 120, 120, 135, 146, 152, 155, 164, 166, 169, 170, 171, 177, 186, 188, 188, 198, 198, 199, 200, 205, 207, 208, 218, 218, 225, 226, 233, 237, 252, 262, 262, 266, 274, 279, 280, 286, 288, 295, 325, 326, 331, 332], "frequencies_at_zone_boundary_cm-1": {"q = (0, 1/2, 0)": [69, 69, 93, 93, 105, 105, 125, 125, 125, 125, 151, 151, 161, 161, 170, 170, 170, 170, 174, 174, 186, 186, 200, 200, 206, 206, 212, 212, 218, 218, 225, 225, 239, 239, 256, 256, 268, 268, 278, 278, 286, 286, 293, 293, 325, 325, 331, 331], "q = (1/2, 0, 1/2)": [70, 70, 111, 111, 116, 116, 136, 136, 137, 137, 141, 141, 158, 158, 163, 163, 178, 178, 178, 178, 186, 186, 196, 196, 209, 209, 211, 211, 212, 212, 222, 222, 241, 241, 254, 254, 276, 276, 279, 279, 286, 286, 288, 288, 323, 323, 326, 326], "q = (0, 0, 1/2)": [86, 86, 95, 95, 107, 107, 134, 134, 135, 135, 145, 145, 162, 162, 171, 171, 181, 181, 189, 189, 191, 191, 194, 194, 205, 205, 212, 212, 215, 215, 219, 219, 221, 221, 256, 256, 273, 273, 274, 274, 285, 285, 291, 291, 320, 320, 334, 334], "q = (1/2, 1/2, 1/2)": [87, 87, 87, 87, 128, 128, 128, 128, 143, 143, 143, 143, 165, 165, 165, 165, 173, 173, 173, 173, 191, 191, 191, 191, 206, 206, 206, 206, 221, 221, 221, 221, 252, 252, 252, 252, 275, 275, 275, 275, 288, 288, 288, 288, 325, 325, 325, 325], "q = (1/2, 0, 0)": [89, 89, 94, 94, 111, 111, 133, 133, 141, 141, 146, 146, 150, 150, 156, 156, 168, 168, 179, 179, 191, 191, 194, 194, 210, 210, 210, 210, 216, 216, 221, 221, 224, 224, 258, 258, 268, 268, 279, 279, 282, 282, 292, 292, 326, 326, 333, 333], "q = (0, 1/2, 1/2)": [91, 91, 96, 96, 121, 121, 136, 136, 145, 145, 149, 149, 152, 152, 163, 163, 169, 169, 188, 188, 191, 191, 198, 198, 200, 200, 210, 210, 215, 215, 218, 218, 237, 237, 254, 254, 265, 265, 281, 281, 287, 287, 291, 291, 320, 320, 334, 334], "q = (1/2, 1/2, 0)": [91, 91, 91, 91, 111, 111, 111, 111, 153, 153, 153, 153, 164, 164, 164, 164, 176, 176, 176, 176, 195, 195, 195, 195, 203, 203, 203, 203, 214, 214, 214, 214, 239, 239, 239, 239, 277, 277, 277, 277, 289, 289, 289, 289, 330, 330, 330, 330]}, "dispersion_cm-1": {"(ζ, 0, 0)": {"ζ = 0": [0, 0, 0, 99, 109, 111, 120, 120, 135, 146, 152, 155, 164, 166, 169, 170, 171, 177, 186, 188, 188, 198, 198, 199, 200, 205, 207, 208, 218, 218, 225, 226, 233, 237, 252, 262, 262, 266, 274, 279, 280, 286, 288, 295, 325, 326, 331, 332], "ζ = 1/4*": [51, 58, 78, 99, 99, 107, 123, 131, 141, 147, 149, 151, 155, 158, 158, 166, 170, 174, 183, 187, 187, 194, 198, 199, 207, 207, 207, 213, 214, 218, 218, 226, 233, 234, 238, 264, 271, 271, 272, 279, 283, 285, 286, 295, 324, 328, 329, 334], "ζ = 1/2": [89, 89, 94, 94, 111, 111, 133, 133, 141, 141, 146, 146, 150, 150, 156, 156, 168, 168, 179, 179, 191, 191, 194, 194, 210, 210, 210, 210, 216, 216, 221, 221, 224, 224, 258, 258, 268, 268, 279, 279, 282, 282, 292, 292, 326, 326, 333, 333]}, "(0, ζ, 0)": {"ζ = 0": [0, 0, 0, 99, 109, 111, 120, 120, 135, 146, 152, 155, 164, 166, 169, 170, 171, 177, 186, 188, 188, 198, 198, 199, 200, 205, 207, 208, 218, 218, 225, 226, 233, 237, 252, 262, 262, 266, 274, 279, 280, 286, 288, 295, 325, 326, 331, 332], "ζ = 1/4*": [35, 48, 63, 101, 102, 111, 115, 130, 132, 134, 149, 161, 161, 165, 165, 170, 174, 180, 181, 182, 182, 191, 196, 198, 199, 208, 208, 213, 215, 220, 223, 233, 234, 237, 253, 260, 263, 269, 274, 281, 282, 288, 288, 295, 325, 325, 331, 331], "ζ = 1/2": [69, 69, 93, 93, 105, 105, 125, 125, 125, 125, 151, 151, 161, 161, 170, 170, 170, 170, 174, 174, 186, 186, 200, 200, 206, 206, 212, 212, 218, 218, 225, 225, 239, 239, 256, 256, 268, 268, 278, 278, 286, 286, 293, 293, 325, 325, 331, 331]}, "(0, 0, ζ)": {"ζ = 0": [0, 0, 0, 99, 109, 111, 120, 120, 135, 146, 152, 155, 164, 166, 169, 170, 171, 177, 186, 188, 188, 198, 198, 199, 200, 205, 207, 208, 218, 218, 225, 226, 233, 237, 252, 262, 262, 266, 274, 279, 280, 286, 288, 295, 325, 326, 331, 332], "ζ = 1/4*": [52, 58, 75, 104, 105, 117, 124, 124, 133, 134, 147, 151, 161, 163, 166, 174, 175, 180, 184, 186, 188, 191, 198, 203, 204, 206, 211, 213, 216, 219, 220, 228, 230, 231, 244, 256, 266, 275, 276, 277, 278, 288, 290, 292, 322, 323, 333, 333], "ζ = 1/2": [86, 86, 95, 95, 107, 107, 134, 134, 135, 135, 145, 145, 162, 162, 171, 171, 181, 181, 189, 189, 191, 191, 194, 194, 205, 205, 212, 212, 215, 215, 219, 219, 221, 221, 256, 256, 273, 273, 274, 274, 285, 285, 291, 291, 320, 320, 334, 334]}}, "density_of_states": {"bin_width_cm-1": 20, "percent_of_modes": [0, 0, 1, 2, 4, 5, 8, 8, 10, 11, 14, 6, 5, 8, 9, 0, 8]}, "mean_frequency_cm-1": 203, "mean_frequency_by_element_cm-1": {"Sc": 188, "P": 251}, "debye_temperature_of_the_mean_frequency_K": 390, "widest_gap_cm-1": 25, "branch_groups": [{"branches": 44, "range_cm-1": [0, 295], "kinetic_energy_percent": {"Sc": 79, "P": 21}}, {"branches": 4, "range_cm-1": [320, 334], "kinetic_energy_percent": {"P": 74, "Sc": 26}}], "zero_point_energy_meV_per_atom": 37.8, "vibrational_free_energy_meV_per_atom": {"50 K": 38, "100 K": 35, "200 K": 21, "298 K": -3, "600 K": -120, "1000 K": -334}, "vibrational_entropy_J_per_K_mol_atoms": {"50 K": 1.6, "100 K": 7.4, "200 K": 19.4, "298 K": 28.1, "600 K": 44.8, "1000 K": 57.4}, "isochoric_heat_capacity_J_per_K_mol_atoms": {"50 K": 4.3, "100 K": 13.1, "200 K": 20.7, "298 K": 22.9, "600 K": 24.4, "1000 K": 24.7}, "isochoric_specific_heat_at_298_K_J_per_g_K": 0.552, "mean_on_site_force_constant_N_per_m": {"Sc": 103, "P": 125}, "rms_displacement_along_one_axis_at_298_K_Å": {"Sc": 0.086, "P": 0.083}, "rms_displacement_along_one_axis_at_0_K_Å": {"Sc": 0.048, "P": 0.05}, "rms_displacement_by_axis_at_298_K_Å": {"Sc": {"a": 0.087, "b": 0.082, "c": 0.089}, "P": {"a": 0.073, "b": 0.083, "c": 0.091}}}, "structure": {"cell": {"a": 6.788, "b": 8.436, "c": 5.767}, "sites": [["Sc", "4c", 0.0268, 0.25, 0.1419], ["Sc", "8d", 0.1752, 0.0505, 0.6503], ["P", "4c", 0.3734, 0.25, 0.9279]], "relaxed_in": "r²SCAN", "starting_structure": "a calculated one from the Materials Project"}, "ground_state": {"method": "r²SCAN", "program": "dft", "energy_above_hull_meV_per_atom": 0, "magnetic_order": "none"}, "notes_on_the_results": {"notes": ["The zone's boundary is listed only where a wave doubles the cell. The softest mode there has 87% of its kinetic energy on Sc and 13% on P, and moves the atoms mostly along c. Sc moves furthest."]}, "run_times": {"this_property": ["r²SCAN single point, 60 runs: from 27 s (16 atoms, 288 k-points) to 3.7 min (32 atoms, 144 k-points) on 16 vCPUs, summing to 1.8 h.", "phonopy, phonon spectrum and thermal properties from given force constants (16 atoms): 1 s on 4 vCPUs (Intel Xeon).", "phonopy, phonon density of states from given force constants (16 atoms): 1 s on 4 vCPUs (Intel Xeon).", "phonopy, phonon dispersion from given force constants (16 atoms): 1 s on 4 vCPUs (Intel Xeon).", "Together these used 29 vCPU-hours."]}}